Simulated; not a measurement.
{"material": "amorphous Si₀.₇Zr₀.₃O₂ on monolayer MoS₂", "family": "amorphous insulators on monolayer channels", "design": {"channel": "MoS2", "host": "Si", "guest": "Zr", "share": 0.3, "nitrogen": 0}, "what": "one cell of amorphous Si₀.₇Zr₀.₃O₂", "formula": "Zr11O74Si26", "method": "Quenched from the melt with the learned potential PET-MAD, which also gave the vibrations, and relaxed with its cell in r²SCAN (our DFT code). The gap with vibrations is from one snapshot, so its difference from the gap at rest is noisy. A gap is at Γ. It passes over one filled level for every 20 anions, and up to as many empty ones that are spread over fewer than ten atoms. The optical permittivity is from r²SCAN in VASP.", "check_against_measurements": {"summary": "This method failed its check, against 20 barriers for holes by photoemission on MoS₂ and WS₂ of one or more layers. A change of insulator was 1.31 eV off (root mean square), where 0.5 was allowed and predicting no change gives 1.28. The values were 1.0 eV off, and the worst, one each of TiO₂ and ZnO, 2.5 eV. Three changes of channel on silica were 0.95 eV off, against 0.57. Six conduction edges by internal photoemission were from 0.4 eV too low to 1.4 eV too high. These figures are from before hydrogen was tethered to the anions in the melt. The channel's gap, which the barrier for electrons subtracts, is unchecked, as are the density, the permittivity and the bonds.", "properties": {}}, "caveats": ["By our own rule, a cell is partly crystallised if its cations' strongest Bragg peak is over half a perfect crystal's. Glassy ones have 0.15 to 0.4 of it, and some lie between.", "The hybrid's gaps of these glasses can miss those of real films by about 2 eV either way. Silica's is 9.9 eV against a measured 8.9 (Afanas'ev and Stesmans, 2000)."], "quench_ps": 13.8, "partly_crystallised": false, "density_g_cm3": 2.906, "optical_permittivity_zz": 2.623, "gap_ev": {"r2scan": 4.947, "hse06": 6.056, "dielectric_dependent_pbe0": 8.162, "dielectric_dependent_pbe0_with_vibrations": 8.13}, "cations": {"Si": {"anions_around": 4.0, "median_bond_angstrom": 1.622}, "Zr": {"anions_around": 5.727, "median_bond_angstrom": 2.05}}, "largest_force_left_ev_angstrom": 0.029, "structure_from_learned_potential": {"lattice_angstrom": [[11.938, 0.0, 0.0], [0.0, 11.938, 0.0], [0.0, 0.0, 11.938]], "sites_fractional": [["O", 0.1154, 0.1245, 0.0009], ["O", 0.1211, 0.8665, 0.2194], ["O", 0.6962, 0.3755, 0.9265], ["O", 0.5228, 0.3433, 0.4064], ["Si", 0.2119, 0.049, 0.5924], ["Si", 0.7332, 0.1584, 0.6207], ["Si", 0.8859, 0.2852, 0.2012], ["Si", 0.7683, 0.4331, 0.0246], ["O", 0.3468, 0.222, 0.0564], ["O", 0.0761, 0.0648, 0.5881], ["O", 0.9235, 0.39, 0.747], ["Si", 0.5456, 0.4994, 0.6393], ["O", 0.6839, 0.0316, 0.6211], ["O", 0.9159, 0.9353, 0.6513], ["O", 0.6488, 0.4496, 0.5625], ["Zr", 0.5861, 0.2797, 0.8359], ["Si", 0.454, 0.7517, 0.3156], ["O", 0.897, 0.0822, 0.0365], ["O", 0.2756, 0.051, 0.4749], ["Si", 0.4078, 0.3583, 0.4821], ["O", 0.7935, 0.9686, 0.851], ["Si", 0.9648, 0.38, 0.8759], ["O", 0.7911, 0.7832, 0.7356], ["Si", 0.4956, 0.7375, 0.5621], ["O", 0.3762, 0.0108, 0.2006], ["O", 0.8833, 0.6722, 0.8998], ["Si", 0.994, 0.175, 0.0117], ["O", 0.6873, 0.5365, 0.0556], ["O", 0.5916, 0.0981, 0.2865], ["O", 0.9282, 0.3395, 0.3147], ["O", 0.0848, 0.4468, 0.4143], ["O", 0.4941, 0.6961, 0.4338], ["O", 0.5604, 0.9321, 0.7806], ["Si", 0.6483, 0.3518, 0.4702], ["O", 0.7192, 0.359, 0.3576], ["O", 0.807, 0.1678, 0.2166], ["O", 0.036, 0.5517, 0.639], ["O", 0.4339, 0.4509, 0.5779], ["O", 0.5561, 0.4566, 0.7666], ["Si", 0.9179, 0.4844, 0.6508], ["Zr", 0.5708, 0.5374, 0.9314], ["Zr", 0.9834, 0.9072, 0.3293], ["O", 0.6729, 0.6343, 0.8453], ["O", 0.1593, 0.7287, 0.6538], ["O", 0.3444, 0.8266, 0.3421], ["O", 0.4547, 0.6561, 0.9743], ["O", 0.8696, 0.948, 0.2134], ["O", 0.503, 0.9083, 0.0158], ["Zr", 0.3102, 0.5723, 0.1473], ["O", 0.8976, 0.4257, 0.5284], ["Zr", 0.6375, 0.9871, 0.9175], ["Si", 0.1653, 0.588, 0.6414], ["O", 0.2546, 0.7355, 0.0851], ["O", 0.4328, 0.6581, 0.2217], ["O", 0.229, 0.5417, 0.752], ["O", 0.0903, 0.4285, 0.8807], ["O", 0.235, 0.927, 0.0294], ["Zr", 0.2546, 0.9659, 0.333], ["Si", 0.7926, 0.6621, 0.795], ["O", 0.5509, 0.8376, 0.2701], ["Zr", 0.2494, 0.0934, 0.0965], ["Si", 0.8178, 0.0458, 0.1398], ["Si", 0.3999, 0.1632, 0.6465], ["O", 0.2195, 0.5618, 0.2883], ["O", 0.5666, 0.8516, 0.5748], ["O", 0.9485, 0.0487, 0.4123], ["Zr", 0.5384, 0.9753, 0.187], ["O", 0.5897, 0.1376, 0.9257], ["O", 0.9593, 0.2479, 0.9036], ["O", 0.0263, 0.2484, 0.4855], ["Si", 0.4304, 0.3271, 0.07], ["Si", 0.2094, 0.4964, 0.4051], ["O", 0.3098, 0.8071, 0.8179], ["O", 0.3029, 0.3977, 0.4087], ["Si", 0.1711, 0.5374, 0.88], ["O", 0.3878, 0.2376, 0.5345], ["O", 0.1749, 0.0858, 0.2398], ["O", 0.3807, 0.4251, 0.1477], ["Si", 0.9813, 0.3659, 0.4365], ["Si", 0.8667, 0.8913, 0.7691], ["O", 0.5444, 0.6349, 0.6357], ["Si", 0.9741, 0.128, 0.5184], ["Si", 0.5689, 0.965, 0.6495], ["Si", 0.0016, 0.739, 0.911], ["O", 0.9895, 0.2594, 0.1212], ["O", 0.2104, 0.922, 0.6501], ["O", 0.041, 0.7907, 0.0313], ["O", 0.8656, 0.1532, 0.5934], ["Si", 0.1563, 0.832, 0.0926], ["O", 0.1235, 0.9038, 0.4352], ["O", 0.8927, 0.4489, 0.9703], ["Zr", 0.038, 0.8567, 0.5733], ["O", 0.6949, 0.0074, 0.0943], ["O", 0.6703, 0.2281, 0.5213], ["O", 0.4642, 0.0462, 0.6186], ["O", 0.9865, 0.8445, 0.8251], ["Si", 0.273, 0.8066, 0.6894], ["O", 0.3699, 0.7666, 0.6075], ["O", 0.9411, 0.8026, 0.4518], ["O", 0.0985, 0.6535, 0.875], ["O", 0.7064, 0.2235, 0.7344], ["Zr", 0.6401, 0.2488, 0.2549], ["O", 0.8278, 0.5747, 0.6953], ["O", 0.5434, 0.2834, 0.134], ["Zr", 0.3765, 0.8007, 0.9718], ["O", 0.4571, 0.2328, 0.743], ["O", 0.4758, 0.3815, 0.9532], ["O", 0.2246, 0.5682, 0.5219], ["O", 0.2482, 0.5341, 0.9875], ["O", 0.7864, 0.3571, 0.1397], ["O", 0.271, 0.1309, 0.6804]]}, "structure_after_r2scan": {"lattice_angstrom": [[12.019, 0.024, 0.373], [0.024, 12.28, -0.059], [0.373, -0.059, 11.309]], "sites_fractional": [["O", 0.137, 0.1356, 0.977], ["O", 0.1073, 0.8847, 0.2194], ["O", 0.7084, 0.2926, 0.9473], ["O", 0.5447, 0.3211, 0.4323], ["Si", 0.1985, 0.0486, 0.6078], ["Si", 0.7277, 0.1385, 0.6536], ["Si", 0.8928, 0.2825, 0.1937], ["Si", 0.7566, 0.395, 0.0152], ["O", 0.3336, 0.2692, 0.099], ["O", 0.0713, 0.0892, 0.6159], ["O", 0.96, 0.3936, 0.7237], ["Si", 0.5455, 0.5164, 0.6306], ["O", 0.6818, 0.0362, 0.5804], ["O", 0.9215, 0.9229, 0.637], ["O", 0.6549, 0.46, 0.5599], ["Zr", 0.568, 0.2337, 0.8819], ["Si", 0.4458, 0.7914, 0.2916], ["O", 0.9238, 0.0734, 0.024], ["O", 0.2588, 0.0621, 0.4777], ["Si", 0.4177, 0.3542, 0.491], ["O", 0.8012, 0.9353, 0.8565], ["Si", 0.9709, 0.3667, 0.8619], ["O", 0.7978, 0.7631, 0.7212], ["Si", 0.497, 0.7485, 0.5338], ["O", 0.3725, 0.0349, 0.1914], ["O", 0.8712, 0.6825, 0.916], ["Si", 0.0099, 0.1713, 0.9884], ["O", 0.6699, 0.4928, 0.0326], ["O", 0.5983, 0.109, 0.2829], ["O", 0.9424, 0.3443, 0.3021], ["O", 0.1112, 0.4161, 0.4087], ["O", 0.4848, 0.7126, 0.3974], ["O", 0.5679, 0.9332, 0.7559], ["Si", 0.661, 0.337, 0.5101], ["O", 0.7462, 0.302, 0.4037], ["O", 0.8188, 0.1668, 0.2089], ["O", 0.0327, 0.5837, 0.6342], ["O", 0.4387, 0.4564, 0.577], ["O", 0.5439, 0.4873, 0.7677], ["Si", 0.9276, 0.4967, 0.6462], ["Zr", 0.5464, 0.5425, 0.9334], ["Zr", 0.9675, 0.9138, 0.3389], ["O", 0.6619, 0.6474, 0.8653], ["O", 0.1793, 0.723, 0.6544], ["O", 0.3346, 0.8548, 0.3418], ["O", 0.4253, 0.6567, 0.9615], ["O", 0.8658, 0.9525, 0.2131], ["O", 0.5169, 0.8993, 0.0028], ["Zr", 0.3099, 0.5986, 0.1297], ["O", 0.9116, 0.4487, 0.5141], ["Zr", 0.6424, 0.9822, 0.8981], ["Si", 0.1679, 0.589, 0.6419], ["O", 0.2273, 0.7413, 0.0727], ["O", 0.4162, 0.7251, 0.1737], ["O", 0.2166, 0.5305, 0.7538], ["O", 0.0868, 0.4167, 0.8999], ["O", 0.2403, 0.9367, 0.0342], ["Zr", 0.2381, 0.9828, 0.3289], ["Si", 0.7855, 0.6587, 0.8089], ["O", 0.5431, 0.8774, 0.2551], ["Zr", 0.2575, 0.121, 0.0917], ["Si", 0.8287, 0.0471, 0.1281], ["Si", 0.3968, 0.1525, 0.654], ["O", 0.2365, 0.5555, 0.2845], ["O", 0.5734, 0.8565, 0.538], ["O", 0.9433, 0.0534, 0.4288], ["Zr", 0.5373, 0.0097, 0.1628], ["O", 0.5381, 0.1093, 0.9846], ["O", 0.9715, 0.2358, 0.8732], ["O", 0.0031, 0.2502, 0.4946], ["Si", 0.4365, 0.3533, 0.0944], ["Si", 0.2274, 0.4796, 0.3987], ["O", 0.3123, 0.8177, 0.8201], ["O", 0.3314, 0.3927, 0.3964], ["Si", 0.159, 0.5263, 0.8905], ["O", 0.3767, 0.2464, 0.5573], ["O", 0.1662, 0.1025, 0.2324], ["O", 0.4257, 0.4819, 0.1273], ["Si", 0.9895, 0.3639, 0.4308], ["Si", 0.8708, 0.8681, 0.7567], ["O", 0.5432, 0.6456, 0.6045], ["Si", 0.9681, 0.1303, 0.5406], ["Si", 0.5698, 0.9668, 0.6177], ["Si", 0.9958, 0.7348, 0.9112], ["O", 0.9917, 0.2623, 0.096], ["O", 0.1978, 0.9186, 0.652], ["O", 0.034, 0.8153, 0.0164], ["O", 0.8593, 0.1482, 0.6315], ["Si", 0.1463, 0.8484, 0.0842], ["O", 0.11, 0.9118, 0.4449], ["O", 0.8743, 0.4268, 0.9461], ["Zr", 0.0404, 0.8222, 0.5719], ["O", 0.7096, 0.0194, 0.0755], ["O", 0.6666, 0.2536, 0.6201], ["O", 0.4648, 0.0469, 0.5964], ["O", 0.9932, 0.8129, 0.7932], ["Si", 0.276, 0.8152, 0.6877], ["O", 0.3774, 0.787, 0.5953], ["O", 0.9452, 0.7854, 0.4435], ["O", 0.0823, 0.6359, 0.8947], ["O", 0.6853, 0.1226, 0.7923], ["Zr", 0.6499, 0.2532, 0.2694], ["O", 0.8256, 0.5578, 0.719], ["O", 0.5358, 0.3057, 0.1699], ["Zr", 0.3774, 0.8119, 0.9807], ["O", 0.4591, 0.2037, 0.761], ["O", 0.4859, 0.367, 0.9558], ["O", 0.2312, 0.5536, 0.5193], ["O", 0.2403, 0.524, 0.9947], ["O", 0.7858, 0.3552, 0.1521], ["O", 0.2733, 0.1113, 0.7003]]}, "run_times": ["r²SCAN and HSE06 on the channel in our DFT code, 2 runs (3 to 12 atoms): 8 to 30 s each on 16 vCPUs (AMD EPYC, Intel Xeon).", "melt, quench and vibrations of the glass with PET-MAD, 6 runs (111 atoms): 1,100 to 2,789 s each on 4 vCPUs (AMD EPYC, Intel Xeon).", "r²SCAN relaxation of the glass in our DFT code, 6 runs (111 atoms): 137 to 367 s each on 16 vCPUs (AMD EPYC, Intel Xeon).", "levels of the glass in our DFT code, once with HSE06 and twice with dielectric-dependent PBE0, 6 runs (111 atoms): 236 to 490 s each on 16 vCPUs (AMD EPYC, Intel Xeon).", "melt and quench of the film with PET-MAD, 16 runs (132 atoms): 725 to 1,643 s each on 4 vCPUs (AMD EPYC, Intel Xeon).", "relaxation of the sheet on the film with PET-MAD and D3, 16 runs (168 atoms): 582 to 965 s each on 4 vCPUs (AMD EPYC).", "r²SCAN+rVV10 relaxation of the stack in our DFT code, 16 runs (168 atoms): 53 to 144 s each on 16 vCPUs (AMD EPYC, Intel Xeon)."]}